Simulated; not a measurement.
{"formula": "BaNi(SO4)2", "space_group": "C2/m", "property": "magnetic ground state among collinear orders", "method": {"name": "r²SCAN+U (U = 2.4 eV on Ni)", "program": "dft", "known_error": "On oxides and halides with a U in our tests, it told rightly whether a magnet has a net moment or is an antiferromagnet in 158 of 184, missed measured ordered moments by 0.3 μB on average, and gave an order to 10 of 11 that really have none. Its competing phases and elements may have used one too. Put on one zero, their energies agreed within 0.13 meV per atom in nine of ten, but about one magnetic run in fifty ended in another state."}, "notes": ["The moments are spins alone, and a site's is that within a sphere whose radius is about 0.4 of its atom's shortest bond.", "In our tests on oxides of divalent Mn or Ni, the gap in r²SCAN with a U was mostly too narrow, by up to 1.8 eV."], "caution": "Some of these results are doubtful; see the notes after them.", "values": {"magnetic_order": "antiferromagnetic", "kind_of_order_is_decided_in_this_method": true, "net_moment_μB_per_formula_unit": 0.0, "site_moments_μB": {"Ni": [1.74, -1.74]}, "list_of_orders": [{"order": "the ground state's order (spins opposed in half of the Ni–Ni pairs at 4.85 Å and all at 7.73 Å)", "energy_meV_per_magnetic_atom": -2.2}, {"order": "spins opposed in half of the Ni–Ni pairs at 4.85 Å and none at 7.73 Å", "energy_meV_per_magnetic_atom": -2.2}, {"order": "spins opposed in none of the Ni–Ni pairs at 4.85 Å and all at 7.73 Å", "energy_meV_per_magnetic_atom": 0.0}, {"order": "parallel spins", "energy_meV_per_magnetic_atom": 0}, {"order": "spins opposed in all of the Ni–Ni pairs at 4.85 Å and all at 7.73 Å", "energy_meV_per_magnetic_atom": 0.1}]}, "structure": {"cell": {"a": 8.174, "b": 5.219, "c": 7.735, "beta": 95.56}, "sites": [["Ba", "2a", 0, 0, 0], ["Ni", "2c", 0, 0, 0.5], ["S", "4i", 0.375, 0, 0.7051], ["O", "4i", 0.2444, 0, 0.5641], ["O", "4i", 0.3157, 0, 0.8813], ["O", "8j", 0.02, 0.268, 0.3053]], "relaxed_in": "r²SCAN+U (U = 2.4 eV on Ni)", "starting_structure": "a calculated one from the Alexandria database"}, "ground_state": {"method": "r²SCAN+U", "program": "dft", "energy_above_hull_meV_per_atom": 16}, "notes_on_the_results": {"notes": ["By their coarse meshes of k-points, the list's energies can be several meV off.", "Spins are opposed in half of the Ni–Ni pairs at 4.85 Å and in all at 5.22 Å. The spins form alternating (1 1 −1) layers, 3.9 Å apart.", "This is the lowest state found from seven collinear starts. The list's distances and energies, per Ni, are from rougher runs with fewer k-points, on the structure relaxed from parallel spins. With the full k-points, and relaxed only where that promised a gain, this state lies 2.2 meV per Ni below parallel spins. Relaxing this order promised next to no gain, so its structure is the one to which the parallel start relaxed. The list leaves out further states, from +0.1 up."]}}